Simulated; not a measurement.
{"reaction": "[BaI2]2 → 2 BaI2", "what": "Splitting the dimer of barium diiodide, in the gas", "about": "Each species is calculated as one uncharged molecule in vacuum, in its lowest form found, whatever its form in a real solid, liquid or vapour. Molecules are chosen to fill series, and some have never been made.", "series": ["Splitting the dimer of MI2, in the gas", "Splitting the dimer of BaZ2, in the gas"], "method": {"program": "The DFT code, in Gaussian basis sets, with all electrons and scalar relativity (X2C).", "structures": "Shapes, conformers and spins were searched with the learned potential OrbMol-v2. The lowest few of each spin were then relaxed in PBE0-D3(BJ), which also gave the harmonic vibrations. That used x2c-TZVPPall on C and H, and the energies' basis on other atoms.", "energies": "Single points on those structures, each with a search for lower electronic states, in x2c-TZVPPall (quadruple zeta from K on) with added diffuse functions, and with no counterpoise correction. Open shells are unrestricted, and so is a singlet where that lowers it. Each species has the spin that is lowest in ωB97M-V, which is the main method. ωB97M(2) is a double hybrid.", "CCSD(T)": "On restricted Hartree–Fock orbitals, in x2c-TZVPPall, plus MP2's change on going to x2c-QZVPPall with added diffuse functions. Hf to Hg instead have cc-pwCVTZ-PP and cc-pwCVQZ-PP, with core potentials. The valence is correlated, with any shells just under it, and the rest is frozen. It isn't extrapolated to a complete basis.", "thermal_terms": "An ideal gas at 1 bar, of rigid rotors with PBE0-D3(BJ)'s unscaled harmonic vibrations. The entropy of modes under about 100 cm⁻¹ is damped by Grimme's formula. Only one conformer counts, so entropies and free energies of floppy molecules are rough. All the methods share these terms, and the spin–orbit shift.", "charges_and_bond_orders": "Intrinsic charges and spin populations come from the DFT code's own form of intrinsic atomic orbitals, and bond orders are Wiberg–Mayer indices in similar orbitals.", "spin_orbit_coupling": "Its shift is that of self-consistent two-component PBE0, in a triple-zeta basis with spin–orbit core potentials on heavy atoms. A light degenerate radical has its first-order lowering instead, and a free F, Cl or Br atom has its hydride's shift plus that lowering (an atom's from the DFT code's built-in PBE atom)."}, "check_against_measurements": "This reaction counts as unchecked, as the check had too few cases like it. On 20 measured enthalpies of splitting dimers (halides of Li, Na, K, Al, Ga, In, Sn and Fe, and Al2Me6), ωB97M-V is off by a mean of 5 kJ/mol (3.1%), and passes the marks that were set beforehand.", "check_of_the_search": "Of 139 random reactions that were searched again, with 2.5 times the effort and other random starts, 0 of 263 species and 2 of 32 saddles came out over 4 kJ/mol lower. The largest fall in a barrier was 41 kJ/mol (13%). The reaction enthalpies moved by a mean of 0.1 kJ/mol (0.04%). That leaves out 1 whose repeat hadn't ended.", "products_less_reactants": {"enthalpy_at_298_K_kJ_per_mol": {"ωB97M-V": 220.2, "PBE0-D3(BJ)": 210.8, "r²SCAN-D4": 204.0, "ωB97M(2)": 221.8, "CCSD(T)": 222.0}, "agreement": "The 5 values agree on its sign. They span 18 kJ/mol, or 8% of ωB97M-V's.", "its_parts_kJ_per_mol": {"ωB97M-V electronic energy": 225.6, "spin–orbit shift": -0.4, "PBE0-D3(BJ) zero-point energy": -1.7, "heating to 298 K": -3.3}, "PBE0-D3(BJ)_entropy_at_298_K_J_per_mol_K": 191, "ωB97M-V_Gibbs_energy_at_1_bar_kJ_per_mol": {"298 K": 163, "500 K": 120, "700 K": 77}, "D3(BJ)_dispersion's_part_of_PBE0's_value_kJ_per_mol": 20.1}, "ceilings_on_the_rate": {"method": "A rough ceiling, as no path was searched: the equilibrium constant, times the rate at which the two products would rejoin if every collision of hard spheres 5 Å across did so, and at most kT/h. A barrier to rejoining, a change of spin or the need to line up makes the real rate lower, perhaps by powers of ten. It's the forward rate alone, in the high-pressure limit, so a small molecule at a reactor's pressure can be far slower, and a surface far faster. The rates aren't checked against measurements, and an error of 10 kJ/mol changes one 8-fold at 300 °C. The methods share their entropies, whose error can be tenfold too, and isn't in the spread.", "200 °C": {"log10_of_the_rate_per_s": {"ωB97M-V": -4.8, "PBE0-D3(BJ)": -3.7, "r²SCAN-D4": -3.0, "ωB97M(2)": -5.0, "CCSD(T)": -5.0}, "spread_across_methods_in_powers_of_ten": 2.0, "in_ωB97M-V": {"set_by": "the products' parting", "ΔH_kJ_per_mol": 217, "log10_of_the_prefactor_of_exp(−ΔH/RT)_per_s": 19.2}}, "300 °C": {"log10_of_the_rate_per_s": {"ωB97M-V": -0.4, "PBE0-D3(BJ)": 0.4, "r²SCAN-D4": 1.1, "ωB97M(2)": -0.6, "CCSD(T)": -0.6}, "spread_across_methods_in_powers_of_ten": 1.6, "in_ωB97M-V": {"set_by": "the products' parting", "ΔH_kJ_per_mol": 216, "log10_of_the_prefactor_of_exp(−ΔH/RT)_per_s": 19.2}}, "400 °C": {"log10_of_the_rate_per_s": {"ωB97M-V": 2.6, "PBE0-D3(BJ)": 3.4, "r²SCAN-D4": 3.9, "ωB97M(2)": 2.5, "CCSD(T)": 2.5}, "spread_across_methods_in_powers_of_ten": 1.4, "in_ωB97M-V": {"set_by": "the products' parting", "ΔH_kJ_per_mol": 214, "log10_of_the_prefactor_of_exp(−ΔH/RT)_per_s": 19.2}}}, "species": [{"species": "[BaI2]2", "name": "barium diiodide dimer", "formula": "Ba2I4", "spin": "singlet", "starts_relaxed": {"by the learned potential": 56, "by DFT, until clearly higher": 5}, "in_PBE0-D3(BJ)": {"bonds_to_the_centre": [{"ligand": "I", "count": 1, "distances_Å": {"Ba–I": 3.136}, "bond_order": 0.39, "relaxed_force_constant_N_per_m": 80, "ligand's_intrinsic_charge_e": -0.91}, {"ligand": "I", "count": 3, "binds": "bridging", "distances_Å": {"Ba–I": [3.216, 3.458]}, "sum_of_those_bonds'_orders": 0.49, "ligand's_intrinsic_charge_e": -0.85}], "angles_degrees": {"I–Ba–I": [81, 131]}, "distance_between_the_centres_Å": 4.172, "bond_order_between_the_centres": 0.0, "centre's_charge_e": {"intrinsic": 1.73, "Bader": 1.53}, "dipole_moment_D": 13.41, "highest_filled_level_eV": -6.34, "orbital_gap_eV": 4.34, "zero_point_energy_kJ_per_mol": 5.6, "entropy_at_298_K_J_per_mol_K": 511, "strongest_harmonic_infrared_bands_[cm⁻¹,km/mol]": [[124, 57], [135, 35], [155, 43]], "atoms_Å": "Ba 0.000 0.000 0.000; I 0.026 -0.011 3.136; I 1.474 -2.133 -2.289; Ba -0.029 -0.003 -4.172; I -2.605 -0.226 -2.260; I 1.084 2.352 -2.284"}}, {"species": "BaI2", "name": "barium diiodide", "formula": "BaI2", "spin": "singlet", "starts_relaxed": {"by the learned potential": 8, "by DFT, until clearly higher": 3}, "in_PBE0-D3(BJ)": {"bonds_to_the_centre": [{"ligand": "I", "count": 2, "distances_Å": {"Ba–I": 3.11}, "bond_order": 0.42, "relaxed_force_constant_N_per_m": 85, "ligand's_intrinsic_charge_e": -0.91}], "angles_degrees": {"I–Ba–I": [133]}, "centre's_charge_e": {"intrinsic": 1.81, "Bader": 1.54}, "dipole_moment_D": 6.61, "highest_filled_level_eV": -6.83, "orbital_gap_eV": 4.75, "zero_point_energy_kJ_per_mol": 1.9, "entropy_at_298_K_J_per_mol_K": 351, "strongest_harmonic_infrared_bands_[cm⁻¹,km/mol]": [[132, 8], [167, 69]], "atoms_Å": "Ba 0.000 0.000 0.000; I -2.900 -0.415 1.044; I 1.856 -1.679 -1.847"}}], "notes_on_the_results": {"remarks": ["The dimer is bridged by 3 I."]}, "run_times": ["search over shapes, conformers and spins, with the learned potential OrbMol-v2, 2 runs (3 to 6 atoms): 12 to 43 s each on 4 vCPUs (AMD EPYC).", "PBE0-D3(BJ) relaxations and vibrations, in the DFT code (6 atoms): 1,756 s on 8 vCPUs (AMD EPYC).", "single points in four functionals, with PBE0's charges and bond orders, in the DFT code (6 atoms): 220 s on 8 vCPUs (AMD EPYC).", "PBE0-D3(BJ) relaxations and vibrations, in the DFT code (3 atoms): 433 s on 4 vCPUs (AMD EPYC).", "single points in four functionals, with PBE0's charges and bond orders, in the DFT code (3 atoms): 130 s on 4 vCPUs (AMD EPYC).", "PBE0 single points without and with spin–orbit coupling, in the DFT code (6 atoms): 25 s on 8 vCPUs (AMD EPYC).", "CCSD(T) in a triple-zeta basis, and MP2 in a quadruple-zeta one, in the DFT code (6 atoms): 18 s on one H200.", "PBE0 single points without and with spin–orbit coupling, in the DFT code (3 atoms): 7 s on 4 vCPUs (AMD EPYC).", "CCSD(T) in a triple-zeta basis, and MP2 in a quadruple-zeta one, in the DFT code (3 atoms): 18 s on 16 vCPUs (AMD EPYC)."]}